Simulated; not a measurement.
{"formula": "KInBr4", "space_group": "Pnna", "property": "point defect", "of": {"defect": "interstitial H"}, "method": {"name": "HSE06 supercell at one k-point, with the atoms held where r²SCAN+rVV10 left them after a search in PBEsol, and corrected for its size", "program": "VASP 6.6.1, with our DFT code for the band gap and the permittivities, and pydefect 0.10.1 for the correction", "known_error": "Hydrogen's levels were 0.09 eV from measured ones on average in eight semiconductors, though in wide gaps it came out deep where a shallow state is also seen."}, "notes": ["Charges from +1 to −1 were calculated, in a supercell of 48 atoms whose images lie 12.9 Å apart. There, at one mean-value k-point, away from Γ, VASP relaxed twelve defect structures with PBEsol, and then, with r²SCAN+rVV10, the best at each charge that the defect held. A relaxation stops, often at its first step in the second functional, once it is predicted to gain under 4 meV more in the first or 8 meV in the second, and that gain is counted. One that runs out of steps may have up to 50 meV left. The size correction (after Kumagai and Oba) uses a static permittivity of 5.0 to 5.7 by axis.", "Only its likeliest places were calculated, so a lower one may have been missed. Only the nearest neighbours are listed, so longer bonds may be left out.", "The remaining notes are on the crystal's structure and ground state.", "The gap of a halide in r²SCAN+rVV10 is typically 25 to 35% too narrow, by our tests."], "caution": "Some of these results are doubtful; see the notes after them.", "structure": {"cell": {"a": 7.864, "b": 10.199, "c": 10.325}, "sites": [["K", "4d", 0.177, 0.25, 0.25], ["In", "4c", 0.25, 0, 0.6793], ["Br", "8e", 0.0049, 0.546, 0.3208], ["Br", "8e", 0.1521, 0.6923, 0.9549]], "relaxed_in": "r²SCAN+rVV10", "starting_structure": "a measured one from the Crystallography Open Database"}, "values": {"host_band_gap_eV": 4.1, "stable_charges": [1, -1], "transition_levels": [{"charges": "+1/-1", "above_valence_band_eV": 2.77, "below_conduction_band_eV": 1.33}]}, "ground_state": {"method": "r²SCAN+rVV10", "program": "our DFT code", "energy_above_hull_meV_per_atom": 0, "magnetic_order": "none"}, "notes_on_the_results": {"notes": ["VASP then ran HSE06 on three of the defect's structures and on the perfect cell, with the atoms held. Those are the states that were stable in r²SCAN or might become so, and the hybrid hasn't tested any other charge. The valence-band top is the perfect cell's highest level, moved by r²SCAN's step from its k-point to the true top, and the gap of 4.1 eV is HSE06's by our DFT code.", "As the Fermi level rises through the gap, the defect's charge goes from +1 to −1. (+1/−1) lies 2.77 eV above the valence-band top and 1.33 eV below the conduction-band bottom. It takes more than one electron at once (negative U), and there the charge 0 lies 0.59 eV higher.", "Counting from the valence-band top, the study from r²SCAN+rVV10's energies, in the same gap, has (+1/−1) at 2.65 eV.", "At a charge of +1, it has 1 Br at 1.46 Å, and one In atom has moved 1.1 Å away from it. At a charge of −1, it has 1 In at 1.73 Å, and one Br atom has moved 1.3 Å away from it.", "HSE06 often makes so wide a gap too narrow, by a few tenths of an eV or, in the widest, by over 2 eV, so levels may lie further from one edge or both than is given, and one just inside the true gap may be missed."]}, "run_times": {"this_property": ["Our DFT code, r²SCAN single point (24 atoms, 3×3×3 k-mesh): 20 s on 4 vCPUs (AMD EPYC).", "Our DFT code, r²SCAN single point (24 atoms, 54 k-points): 12 s on 16 vCPUs (AMD EPYC).", "Our DFT code, r²SCAN single point with band energies (24 atoms, 3×3×3 k-mesh, bands at 47 k-points): 15 s on 16 vCPUs (AMD EPYC).", "Our DFT code, r²SCAN single point with band energies (24 atoms, 3×3×3 k-mesh, bands at 4 k-points): 34 s on 4 vCPUs (AMD EPYC).", "Our DFT code, HSE06 single point (24 atoms, 8 k-points): 1.8 min on 32 vCPUs (Intel Xeon).", "Our DFT code, r²SCAN single point with band energies (24 atoms, 36 k-points, bands at 4 k-points): 8 s on 16 vCPUs (AMD EPYC).", "Our DFT code, r²SCAN DFPT Γ-point phonons, permittivity and Born charges with their ground state (24 atoms, 3×3×3 k-mesh, further k-points of its own for the field's response): 1.8 min on 16 vCPUs (Intel Xeon).", "pydefect, finite-size charge corrections, 14 runs: 2 to 3 s each on 4 vCPUs, summing to 35 s.", "Its runs, timed or not, include those on the perfect crystal, and the semilocal search for the defect's structures."]}}